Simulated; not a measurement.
{"formula": "Mg2AgZn", "space_group": "P4/mmm", "property": "orbital make-up of the electronic states", "method": {"name": "r²SCAN, with Löwdin's projections of the states", "program": "our DFT code", "known_error": "In our tests on 61 crystals, our DFT code and VASP agreed within 0.05 eV on a centre and 1 point on a share nine times in ten, but another choice of orbitals often changes a share by 10 to 60% of itself, and typically moves a centre by 0.1 eV, or by 0.3 for an early metal's d and 0.7 for a metal's p."}, "notes": ["Our DFT code projects the states on free atoms' orbitals, made orthogonal by Löwdin's method, and our own script averages over energy, so counts and shares are approximate.", "A shell's centre is the mean energy of the middle 80% of its filled states, over all its element's atoms, and its marks are the means around their 10% and 90% points. Its count includes its share of the bonds, so a formally empty shell has one too.", "In our tests against measurement (in arXiv:1505.05245 and arXiv:2007.11150), r²SCAN put the d states of Zn and Cd 1.6 to 3.2 eV too high.", "Energies are from the Fermi level, and states are counted down to −12 eV, or −17 for Zn 3d. A shell may have gaps between its marks, so its centre is a mean and needn't be a level. Weight in a distant band can pull a mark far out, and the centre too.", "Densities of states are of both spins, and are converged to about 5%, except beside narrow peaks and in dips. Those at the Fermi level are averaged over about 0.1 eV, so beside a steep edge they take in its tail."], "caution": "Some of these results are doubtful; see the notes after them.", "values": {"filled_shells": {"Ag 4d": {"electrons_per_atom": 9.9, "centre_eV": -5.55, "lower_mark_eV": -6.1, "upper_mark_eV": -4.9}, "Zn 3d": {"electrons_per_atom": 10.0, "centre_eV": -7.69, "lower_mark_eV": -7.8, "upper_mark_eV": -7.6}}, "states_at_the_fermi_level_per_eV_per_atom": 0.26, "mean_states_per_eV_per_atom_in_ranges_from_the_fermi_level": {"−1.5 to 0 eV": 0.29, "−0.3 to 0 eV": 0.27, "0 to 0.3 eV": 0.26, "0 to 1.5 eV": 0.28}, "shares_at_the_fermi_level_percent": {"Ag 4d": 2, "the rest": 97}, "states_at_the_fermi_level_per_eV_per_atom_of_its_element": {"Ag 4d": 0.023, "Zn 3d": 0.003}}, "structure": {"cell": {"a": 4.645, "c": 3.279}, "sites": [["Mg", "2e", 0, 0.5, 0.5], ["Ag", "1a", 0, 0, 0], ["Zn", "1c", 0.5, 0.5, 0]], "relaxed_in": "r²SCAN", "starting_structure": "a calculated one from the Alexandria database"}, "ground_state": {"method": "r²SCAN", "program": "our DFT code", "energy_above_hull_meV_per_atom": 32, "magnetic_order": "none"}, "notes_on_the_results": {"notes": ["Within 1.5 eV of the Fermi level the density of states, per eV and atom and averaged over about 0.1 eV, is highest (0.34) at −1.35 eV. Within 1.5 eV of the Fermi level it is lowest (0.26) at the Fermi level.", "The rest of the states lies in shells that aren't named, such as most elements' outer s, or in no orbital, as between the atoms. At the Fermi level it is so large that the named shells are a poor description. Most metals' empty p shells aren't projected on, so their neighbours' counts and shares take in part of that weight.", "The remaining notes are on the crystal's structure and ground state.", "The crystal's relaxation began in space group Cmmm with 4 atoms in the primitive cell, and ended within 0.03 Å of the higher symmetry of space group P4/mmm."]}, "run_times": {"this_property": ["Our DFT code, r²SCAN single point with density of states (4 atoms, 704 k-points, 3,920-point k-mesh for the density of states): 35 s on 4 vCPUs (Intel Xeon)."]}}